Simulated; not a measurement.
{"formula": "Sc3Au2Zn", "space_group": "P4/mmm", "property": "plasma frequency and Fermi velocity", "method": {"name": "r²SCAN", "program": "The DFT code and BoltzTraP2 26.3.1", "known_error": "In our tests on 28 metals, its plasma frequencies missed the measured ones by 13% in the median and were mostly too high, most of all in the magnets Fe and FeSn, at 1.7 and 2.6 times the measured."}, "notes": ["BoltzTraP2 interpolated the bands from 429 irreducible k-points. The sums over the Fermi surface are at 300 K, without spin–orbit coupling. The plasma frequency is Drude's, unscreened. All electrons are taken to have one mean free path λ, which isn't calculated. Correlations that make electrons heavier are left out."], "values": {"plasma_frequency_eV": 4.76, "rms_fermi_velocity_1e5_m_per_s": 5.17, "resistivity_times_mean_free_path_1e-16_ohm_m2": 11.7, "lowest_plasma_frequency_eV": 4.45, "highest_plasma_frequency_eV": 4.91, "resistivity_times_mean_free_path_along_best_axis_1e-16_ohm_m2": 11.0, "resistivity_times_mean_free_path_along_worst_axis_1e-16_ohm_m2": 13.3}, "structure": {"cell": {"a": 3.377, "c": 10.03}, "sites": [["Sc", "1a", 0, 0, 0], ["Sc", "2g", 0, 0, 0.3365], ["Au", "2h", 0.5, 0.5, 0.1735], ["Zn", "1d", 0.5, 0.5, 0.5]], "relaxed_in": "r²SCAN", "starting_structure": "a calculated one from the Open Quantum Materials Database"}, "ground_state": {"method": "r²SCAN", "program": "dft", "energy_above_hull_meV_per_atom": 9, "magnetic_order": "none"}, "notes_on_the_results": {"notes": ["The plasma frequency is 4.91 eV in the ab plane and 4.45 along c, with a root mean square of 4.76. On their own k-mesh, these sums have 0.62 states per eV and atom at the Fermi level.", "The resistivity times λ is 11.0 × 10⁻¹⁶ Ω m² in the ab plane and 13.3 along c, with a harmonic mean of 11.7."]}, "run_times": {"this_property": ["r²SCAN single point with band energies, 2 runs (6 atoms, 384 k-points): 10 s (bands at 72 k-points) and 13 s (bands at 180 k-points) on 4 vCPUs (AMD EPYC).", "r²SCAN single point with band energies, 3 runs (6 atoms, 384 k-points): from 8 s to 10 s (both of those: bands at 320 k-points) on 16 vCPUs (AMD EPYC), summing to 26 s.", "BoltzTraP2, band interpolation and Boltzmann transport, 3 runs (6 atoms, 5 bands): from 9 s (72 irreducible k-points) to 12 s (180 irreducible k-points) on 4 vCPUs (AMD EPYC), summing to 31 s.", "Together these used 11 vCPU-minutes."]}}